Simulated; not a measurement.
{"formula": "K2PbO3", "space_group": "Cmc2_1", "property": "Pockels effect", "method": {"name": "r²SCAN perturbation theory for χ⁽²⁾, the Raman tensors, the Born charges and the vibrations at Γ, in a clamped cell at 0 K and at low optical frequency", "program": "The DFT code, with our own scripts for combining those by Veithen, Gonze and Ghosez's formula", "known_error": "In our tests on ten bulk crystals with gaps over 1.5 eV in r²SCAN, a main entry was typically 16% from the measured one and 0.6 to 1.3 times it, but three or four times off against films of AlN and GaN, and other entries were rougher."}, "notes": ["r is in Voigt's notation, with x, y and z along a, b and c. Symmetry gives the entries that aren't listed, and all change sign in the inverted crystal.", "Each largest value is over all polarisations of the light and directions of the field. The field's sense, which isn't given, is the one that makes r positive, and its parts' signs follow that.", "A field E changes the refractive index n by −n³rE/2.", "A direction in square brackets is a lattice vector's.", "Where a cation has a lone pair, as Pb, Bi and Sn can, r²SCAN can greatly overstate the polar distortion, as it did in PbTiO₃ and Sn₂P₂S₆.", "The values leave out spin–orbit coupling.", "The remaining notes are on the crystal's structure and ground state.", "A real form can lie above another if it is made at high pressure or temperature. DFT can also misrank two forms, as r²SCAN puts rutile above anatase, and hcp Co above bcc.", "The gap in r²SCAN is typically 20 to 30% too narrow, by our tests."], "structure": {"cell": {"a": 10.632, "b": 6.966, "c": 6.007}, "sites": [["K", "8b", 0.1627, 0.1381, 0], ["Pb", "4a", 0, 0.4007, 0.4679], ["O", "4a", 0, 0.1251, 0.3581], ["O", "8b", 0.1332, 0.4656, 0.733]], "relaxed_in": "r²SCAN", "starting_structure": "a calculated one from the Materials Project"}, "values": {"largest_r_pm_per_V": 3.31, "largest_n3r_pm_per_V": 22.4, "largest_n3r_over_the_permittivity_along_the_field_pm_per_V": 2.79, "of_the_largest_r": {"light_polarised": "along [011]", "field": "at θ = 64° from z and φ = 90° from x", "electrons_part_pm_per_V": 2.31, "ions_part_pm_per_V": 1.0, "clamped_permittivity_along_the_field": 8.38, "vibrations_that_give_most": [{"frequency_cm-1": 236, "part_pm_per_V": 1.21, "kinetic_energy": "76% on O and 16% on Pb"}, {"frequency_cm-1": 118, "part_pm_per_V": -0.61, "kinetic_energy": "76% on K and 18% on Pb"}, {"frequency_cm-1": 365, "part_pm_per_V": 0.49, "kinetic_energy": "93% on O"}]}, "of_the_largest_n3r_over_the_permittivity": {"light_polarised": "at θ = 42° from z and φ = 90° from x", "field": "at θ = 78° from z and φ = 90° from x", "refractive_index": 1.907, "r_pm_per_V": 3.17, "electrons_part_pm_per_V": 2.12, "ions_part_pm_per_V": 1.05, "clamped_permittivity_along_the_field": 7.89, "vibrations_that_give_most": [{"frequency_cm-1": 236, "part_pm_per_V": 1.32, "kinetic_energy": "76% on O and 16% on Pb"}, {"frequency_cm-1": 118, "part_pm_per_V": -0.67, "kinetic_energy": "76% on K and 18% on Pb"}]}, "r_pm_per_V": {"r42": 3.01, "r23": 2.27, "r51": -1.44, "r13": -0.66, "r33": 0.31}, "electrons_parts_pm_per_V": {"r42": 2.02, "r23": 2.52, "r51": -0.78, "r13": -1.04, "r33": -0.66}, "ions_parts_pm_per_V": {"r42": 0.99, "r23": -0.25, "r51": -0.67, "r13": 0.38, "r33": 0.98}, "refractive_indices_for_light_polarised": {"along a": 1.735, "along b": 1.799, "along c": 2.01}}, "ground_state": {"method": "r²SCAN", "program": "dft", "energy_above_hull_meV_per_atom": 29, "magnetic_order": "none"}, "notes_on_the_results": {"notes": ["The electrons' response keeps r²SCAN's own gap, which is about 1.8 eV on its k-mesh, though a mesh can miss the band edges. The cell is clamped, as above its acoustic resonances, so the part that a piezoelectric strain adds is left out.", "The product n³r is largest for about the same light and field as r.", "The remaining notes are on the crystal's structure and ground state.", "The crystal lies 29 meV per atom above another structure of this formula, a measured one (COD 1527292) in space group P6_3/mcm."]}, "run_times": {"this_property": ["r²SCAN DFPT Raman tensors and χ⁽²⁾ with their ground state (12 atoms, 4×4×4 k-mesh, 5×5×5 k-mesh for the density and further k-points of its own for the field's response): 52 s on 16 vCPUs (AMD EPYC).", "r²SCAN DFPT Γ-point phonons, permittivity and Born charges with their ground state (12 atoms, 72 k-points, further k-points of its own for the field's response): 92 s on 4 vCPUs (AMD EPYC 9R45).", "Together these used 20 vCPU-minutes."]}}